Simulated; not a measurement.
{"formula": "Mg2Zr3Rh3", "space_group": "P6_3/mcm", "property": "relaxed structure and formation energy", "method": {"name": "r²SCAN", "program": "dft", "known_error": "On alloys and other crystals with few anions or none in our tests, it missed measured formation enthalpies by 0.05 eV per atom and volumes by 1.5% on average. Its competing phases and elements may have used any of our builds. Put on one zero, their energies agreed within 0.13 meV per atom in nine of ten, but about one magnetic run in fifty ended in another state."}, "notes": ["A learned potential took the relaxation's first steps, and DFT finished it. No distortion of lower symmetry was looked for, except any that an order of spins or orbitals brings, so the crystal may be unstable against one.", "The hull is built from a list of measured and predicted phases of these elements, in the same method. Most of those were relaxed by a learned potential and then loosely by DFT, which in a few left the potential's cell as it was.", "In our tests the cohesive energies of 22 transition metals missed by 0.4 eV per atom on average, and a compound carries its elements' errors in proportion.", "The states at the Fermi level are averaged over about 0.1 eV.", "The formation energy is relative to hcp Mg, ω-Zr (lower in r²SCAN than its usual form) and fcc Rh.", "Our list of phases has no other structure of this formula, so none was compared."], "structure": {"cell": {"a": 7.842, "c": 5.437}, "sites": [["Mg", "4d", "1/3", "2/3", 0], ["Zr", "6g", 0.2504, 0, 0.25], ["Rh", "6g", 0.6085, 0, 0.25]], "relaxed_in": "r²SCAN", "before_relaxation": {"source": "a calculated one from the Alexandria database", "space_group": "P6_3/mcm", "cell": {"a": 7.903, "c": 5.44}, "sites": [["Mg", "4d", "1/3", "2/3", 0], ["Zr", "6g", 0.2483, 0, 0.25], ["Rh", "6g", 0.6075, 0, 0.25]]}}, "values": {"formation_energy_eV_per_atom": -0.643, "energy_above_hull_meV_per_atom": 11, "cohesive_energy_eV_per_atom": 5.25, "band_gap_eV": 0.0, "states_at_fermi_level_per_eV_per_atom": 0.75, "unenhanced_sommerfeld_coefficient_mJ_per_K2_per_mol_of_atoms": 1.77, "density_g_per_cm3": 7.24, "volume_Å3_per_atom": 18.1, "magnetic_order": "none", "dimensions_of_bonding": 3, "is_polar": false, "nearest_neighbours_Å": {"Zr–Rh": 2.69, "Mg–Mg": 2.72}, "neighbours": {"Mg": "2 Mg at 2.72 Å, 6 Rh at 2.77 Å and 6 Zr at 3.29 Å", "Zr": "5 Rh (2 at 2.69, 1 at 2.81 and 2 at 2.94 Å), 4 Mg at 3.29 Å and 6 Zr (4 at 3.35 and 2 at 3.40 Å)", "Rh": "5 Zr (2 at 2.69, 1 at 2.81 and 2 at 2.94 Å), 4 Mg at 2.77 Å and 2 Rh at 3.21 Å"}, "lowest_mixture_of_other_formulas": [{"formula": "MgZrRh", "space_group": "Pnma", "share_of_atoms": 0.75, "formation_energy_eV_per_atom": -0.582, "structure_is_by_analogy": true}, {"formula": "ZrRh", "space_group": "Pnma", "share_of_atoms": 0.25, "formation_energy_eV_per_atom": -0.871, "structure_is_from": "the Materials Project"}], "energy_above_that_mixture_meV_per_atom": 11}, "notes_on_the_results": {"notes": ["The relaxed crystal is itself among the listed phases, one from Alexandria.", "No lower state came from starting with parallel or opposed spins."]}, "run_times": {"relaxation_and_ground_state": ["The learned potential PET-MAD, first guess at the structure, which DFT may not use (16 atoms): 14 s on 4 vCPUs (AMD EPYC).", "r²SCAN single point, 9 runs (16 atoms): from 8 s (252 k-points, light settings) to 27 s (441 k-points) on 4 vCPUs (AMD EPYC), summing to 2.5 min.", "r²SCAN single point, 4 runs (spin-polarised, light settings): from 13 s (16 atoms, 175 k-points) to 36 s (32 atoms, 126 k-points) on 16 vCPUs (AMD EPYC), summing to 93 s.", "r²SCAN relaxation (16 atoms, 175 k-points, 6 steps): 12 s on 16 vCPUs (AMD EPYC).", "r²SCAN single point with band energies (16 atoms, 175 k-points, bands at 96 k-points): 15 s on 16 vCPUs (AMD EPYC).", "Together these used 43 vCPU-minutes."]}}